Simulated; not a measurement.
{"formula": "Ti4SiC2", "space_group": "Cmcm", "property": "surface energy and work function", "of": {"face": "(1 3 0)", "termination": "Si, with Ti at 0.16 Å beneath it as cut"}, "method": {"name": "r²SCAN on a slab", "program": "dft", "known_error": "In our r²SCAN tests, work functions were 0.2 eV too low on average and up to 0.7 (37 faces of 16 crystals), and five elements' mean surface energies within 21% of measurement; compounds' are untested."}, "notes": ["The surface stress is rough: in our test on one face of a metal, it went from 0.8 to 1.9 N/m with the mesh and the thickness.", "The slab is bare and stoichiometric. A learned potential (PET-OMat) chose its cut and starting positions, from which r²SCAN relaxed it. A reconstruction may have been missed, and no other thickness was tried."], "values": {"surface_energy_J_per_m2": 1.96, "work_function_eV": 4.15, "tensile_surface_stress_averaged_over_directions_N_per_m": 2.5, "outer_atoms_move_out_from_slab_middle_A": {"Si": 0.18}}, "structure": {"cell": {"a": 3.14, "b": 10.388, "c": 10.898}, "sites": [["Ti", "4a", 0, 0, 0], ["Ti", "4c", 0, 0.4197, 0.25], ["Ti", "8f", 0, 0.2623, 0.6062], ["Si", "4c", 0, 0.1097, 0.25], ["C", "8f", 0, 0.365, 0.0606]], "relaxed_in": "r²SCAN", "starting_structure": "a calculated one from the Alexandria database", "slab": {"atoms": 70, "thickness_A": 11.6, "surface_cell": {"a": 7.01, "b": 10.9, "gamma": 90.0}}}, "ground_state": {"method": "r²SCAN", "program": "dft", "energy_above_hull_meV_per_atom": 47, "magnetic_order": "none"}, "notes_on_the_results": {"notes": ["The cut breaks 34.0 Ti–Ti (2.81 to 3.25 Å), 10.5 Ti–C (2.11 to 2.21 Å) and 7.9 Ti–Si (2.52 to 2.59 Å) bonds per nm², for the two new faces together."]}, "run_times": {"this_property": ["The learned potential PET-OMat, first guess at the structure, which DFT may not use (14 atoms): 12 s on 4 vCPUs (AMD EPYC).", "The learned potential PET-OMat, screening and relaxations of candidate slabs, 3 runs (at most 112 atoms): from 39 s (1 face) to 2.9 min (13 faces) on 16 vCPUs, summing to 4.4 min.", "r²SCAN relaxation in a fixed cell (70 atoms, 24 k-points, cell with vacuum, 5 steps): 1.7 min on 16 vCPUs (AMD EPYC).", "r²SCAN single point (70 atoms, 40 k-points, cell with vacuum): 69 s on 16 vCPUs (AMD EPYC).", "r²SCAN single point, 2 runs (14 atoms): 42 s (1,120 k-points) and 51 s (1,080 k-points) on 4 vCPUs.", "r²SCAN relaxation in a fixed cell, 2 runs (cell with vacuum, 5 steps): 24 s (14 atoms, 84 k-points) and 72 s (98 atoms, 16 k-points) on 16 vCPUs (AMD EPYC).", "r²SCAN single point, 3 runs: from 25 s (14 atoms, 180 k-points, cell with vacuum) to 77 s (98 atoms, 30 k-points, cell with vacuum) on 16 vCPUs (AMD EPYC), summing to 2.8 min.", "Together these used 3.2 vCPU-hours.", "These runs were for 3 cuts of its faces together."]}}